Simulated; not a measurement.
{"material": "amorphous Al₄₆Ti₂₄Mg₁₅Si₁₅ oxide", "family": "silicate glasses and oxynitrides", "design": {"base": "Al", "second": "Mg", "second_percent": 15, "third": "Ti", "third_percent": 24, "fourth": "Si", "fourth_percent": 15, "nitrogen": 0}, "nominal_atomic_percent": {"Al": 17.56, "Mg": 5.73, "O": 61.83, "Si": 5.73, "Ti": 9.16}, "method": "One cell of this glass, which learned potentials quenched from the melt and DFT then relaxed. One cell's values scatter about the glass's. Springs kept the hot anions from pairing. So fast a quench leaves more disorder than a real glass has, and the composition may really crystallise or unmix. VASP then calculated the cells in r²SCAN+rVV10 at one k-point, without spin. A cell counts as relaxed if no force is over 0.15 eV/Å. A learned potential proposes how the ions follow a strain or a field, and directions in which it slides are pinned. That can leave one cell's modulus a fifth too high. The moduli are Voigt's averages, an upper bound. Neighbours are counted within 1.32 times the cation's usual distance to its three nearest anions, and their means are over the cations. The mean bond length averages each kind of bond's median. The formation energy is from the elements' crystals and molecules, whose runs had their own cutoff and k-meshes, with no correction. The electrons' responses are plain r²SCAN's. The spectrum is of independent electrons on a finer mesh, with the empty bands raised by HSE06's shift. Tauc's line is fitted where α is 30,000 to 200,000 per cm, and no gap is given where it ends well below the cells' lowest transitions. The index is at 633 nm, from ε∞ in a finite field, with that spectrum's dispersion.", "check_against_measurements": {"summary": "Against measurements on dense films and bulk glasses of oxides and oxynitrides, this method's mean error, and its root-mean-square error in a change, were: density 1% low and 5% (45 cases); Young's modulus 18% low and 21% (29 cases); index 1% high and 3% (34 cases); dielectric constant κ 3% low and 37% (76 cases); Tauc gap 13% low and 23% (31 cases, and 1 with no value). Over amorphous materials of all sorts, they were 1% high and 2% for 50 bond lengths, and 1% high and 13% for 53 coordination numbers. No formation energy or thermal conductivity was compared.", "properties": {"density": {"bar": "met", "least_change_taken_as_resolved": "12%"}, "Young's modulus": {"bar": "missed, with an error in a change of 21% (23% among films), against a bar of 11% and 64% for predicting no change", "least_change_taken_as_resolved": "26%"}, "refractive index": {"bar": "missed, with an error in a change of 4.1% among films, against a bar of 3.5% and 19% for predicting no change", "least_change_taken_as_resolved": "7%"}, "dielectric constant κ": {"bar": "missed, with an error in a change of 37% (45% among films), against a bar of 15% and 90% for predicting no change", "least_change_taken_as_resolved": "45%"}, "Tauc gap": {"bar": "missed, with an error in a change of 23%, against a bar of 9% and 39% for predicting no change", "least_change_taken_as_resolved": "26%"}, "mean bond length": {"bar": "missed, with an error in a change of 2.7% among films, against a bar of 2% and 22% for predicting no change", "least_change_taken_as_resolved": "4%"}, "mean coordination number": {"bar": "missed, with an error in a change of 13% (15% among films), against a bar of 10% and 69% for predicting no change", "least_change_taken_as_resolved": "17%"}}}, "atoms_in_the_cell": {"Al": 18, "Mg": 6, "O": 63, "Si": 5, "Ti": 10}, "density_g_per_cm3": 3.3, "youngs_modulus_gpa": 108.778, "mean_coordination": 4.821, "mean_bond_length_angstrom": 1.87, "formation_energy_ev_per_atom": -3.157, "static_dielectric_constant": 12.469, "refractive_index": 1.864, "tauc_gap_ev": 4.336, "bulk_modulus_gpa": 82.581, "shear_modulus_gpa": 42.476, "electronic_dielectric_constant": 3.363, "hse06_gap_between_levels_at_gamma_ev": 3.747, "failures": [], "structure_from_the_learned_potential": {"cubic_cell_side_angstrom": 10.435, "positions_angstrom": {"Al": [[5.631, 4.61, 5.987], [0.703, 7.378, 0.384], [8.03, 2.109, 3.714], [2.15, 9.567, 9.128], [9.389, 9.428, 9.305], [8.914, 2.981, 9.04], [3.958, 9.138, 7.227], [10.013, 1.594, 6.388], [5.672, 7.564, 2.113], [8.086, 5.417, 3.289], [3.04, 8.249, 1.242], [3.236, 4.936, 4.171], [2.999, 0.743, 2.224], [2.573, 3.086, 6.803], [2.903, 3.765, 1.17], [8.368, 3.877, 6.117], [5.386, 6.494, 7.745], [5.544, 4.432, 2.751]], "Mg": [[5.707, 1.901, 7.394], [3.852, 0.743, 4.972], [7.814, 3.75, 1.038], [7.877, 6.342, 9.588], [5.432, 8.663, 9.967], [0.05, 5.288, 8.132]], "O": [[4.633, 0.574, 3.125], [7.589, 8.717, 6.221], [4.552, 7.492, 0.751], [3.999, 9.183, 5.408], [2.186, 0.783, 3.824], [1.392, 7.911, 1.935], [1.095, 0.739, 1.638], [7.236, 2.17, 9.012], [8.94, 6.994, 2.701], [8.762, 6.434, 7.74], [1.947, 4.473, 7.886], [2.059, 8.033, 9.991], [8.62, 4.561, 9.851], [3.262, 9.984, 0.971], [9.534, 7.865, 10.301], [6.974, 1.282, 1.857], [6.956, 0.837, 4.287], [6.22, 8.015, 8.306], [3.955, 9.601, 8.981], [5.844, 3.998, 0.998], [3.849, 7.332, 7.467], [9.835, 7.577, 5.208], [10.41, 0.147, 5.401], [0.513, 10.3, 9.463], [6.042, 5.62, 9.143], [7.092, 7.601, 0.705], [8.659, 10.031, 0.531], [5.601, 10.287, 7.136], [0.651, 5.663, 0.543], [0.902, 5.757, 3.287], [4.721, 2.412, 9.114], [8.808, 2.174, 0.419], [0.498, 2.62, 9.783], [6.382, 6.221, 6.266], [3.442, 2.089, 1.114], [3.961, 8.065, 2.994], [3.646, 4.645, 2.486], [8.973, 2.476, 5.247], [9.447, 3.77, 7.462], [6.375, 6.069, 2.848], [6.732, 3.383, 6.478], [4.919, 4.338, 4.447], [9.861, 9.265, 2.93], [2.323, 4.266, 5.476], [3.456, 4.619, 10.212], [3.94, 2.07, 6.384], [1.13, 6.803, 7.074], [2.42, 1.054, 9.061], [9.915, 8.849, 7.688], [1.206, 1.953, 7.11], [1.663, 8.48, 4.5], [8.433, 5.315, 5.038], [9.63, 1.66, 2.95], [7.756, 9.951, 8.712], [9.273, 4.513, 2.204], [4.438, 4.89, 7.255], [7.228, 3.677, 3.191], [9.593, 1.341, 8.116], [2.114, 9.393, 7.297], [6.599, 9.134, 2.588], [3.289, 6.536, 4.966], [5.707, 0.162, 10.42], [1.223, 3.559, 1.821]], "Si": [[0.364, 4.981, 1.969], [3.265, 8.095, 4.456], [6.849, 9.315, 7.51], [6.228, 0.305, 2.943], [0.797, 1.404, 8.719]], "Ti": [[8.219, 6.97, 6.178], [4.025, 0.973, 10.012], [0.35, 0.299, 3.596], [0.074, 2.083, 1.214], [8.373, 8.536, 1.587], [5.085, 4.189, 9.759], [0.621, 8.579, 6.456], [0.203, 7.562, 3.514], [7.367, 0.897, 10.348], [2.662, 5.824, 6.878]]}}, "structure_relaxed_by_dft": {"cubic_cell_side_angstrom": 10.436, "positions_angstrom": {"Al": [[5.634, 4.602, 5.985], [0.703, 7.371, 0.384], [8.047, 2.126, 3.733], [2.142, 9.567, 9.12], [9.385, 9.427, 9.307], [8.909, 2.993, 9.043], [3.955, 9.136, 7.231], [10.021, 1.579, 6.387], [5.661, 7.562, 2.112], [8.083, 5.422, 3.289], [3.036, 8.249, 1.236], [3.243, 4.932, 4.174], [3.008, 0.748, 2.239], [2.572, 3.084, 6.801], [2.902, 3.763, 1.173], [8.381, 3.89, 6.123], [5.385, 6.489, 7.745], [5.544, 4.431, 2.755]], "Mg": [[5.712, 1.911, 7.407], [3.856, 0.739, 4.986], [7.807, 3.719, 1.049], [7.873, 6.331, 9.591], [5.446, 8.652, 9.969], [0.065, 5.308, 8.092]], "O": [[4.639, 0.583, 3.134], [7.58, 8.724, 6.205], [4.545, 7.491, 0.744], [3.999, 9.178, 5.416], [2.189, 0.771, 3.831], [1.398, 7.899, 1.937], [1.091, 0.729, 1.646], [7.225, 2.184, 9.022], [8.927, 7.0, 2.701], [8.76, 6.438, 7.737], [1.953, 4.473, 7.878], [2.053, 8.037, 9.989], [8.592, 4.553, 9.878], [3.257, 9.988, 0.982], [9.536, 7.866, 10.307], [6.963, 1.294, 1.835], [6.985, 0.835, 4.277], [6.217, 8.018, 8.295], [3.952, 9.596, 8.988], [5.833, 3.986, 1.007], [3.847, 7.33, 7.473], [9.834, 7.595, 5.209], [10.412, 0.137, 5.401], [0.506, 10.305, 9.462], [6.036, 5.624, 9.147], [7.082, 7.609, 0.691], [8.656, 10.029, 0.528], [5.59, 10.294, 7.143], [0.656, 5.659, 0.555], [0.874, 5.761, 3.301], [4.715, 2.408, 9.129], [8.821, 2.157, 0.405], [0.515, 2.634, 9.793], [6.383, 6.215, 6.265], [3.443, 2.089, 1.123], [3.968, 8.071, 2.99], [3.639, 4.654, 2.487], [8.991, 2.484, 5.26], [9.444, 3.797, 7.479], [6.372, 6.068, 2.844], [6.744, 3.385, 6.479], [4.922, 4.329, 4.446], [9.86, 9.271, 2.923], [2.323, 4.259, 5.473], [3.455, 4.617, 10.211], [3.947, 2.075, 6.392], [1.139, 6.808, 7.047], [2.42, 1.048, 9.069], [9.913, 8.847, 7.693], [1.207, 1.956, 7.11], [1.667, 8.458, 4.502], [8.448, 5.319, 5.039], [9.63, 1.667, 2.948], [7.76, 9.956, 8.698], [9.265, 4.51, 2.205], [4.44, 4.891, 7.249], [7.23, 3.678, 3.203], [9.591, 1.359, 8.118], [2.111, 9.397, 7.292], [6.599, 9.14, 2.571], [3.312, 6.53, 4.972], [5.705, 0.148, 10.406], [1.223, 3.551, 1.834]], "Si": [[0.359, 4.969, 1.977], [3.276, 8.089, 4.455], [6.845, 9.321, 7.499], [6.236, 0.314, 2.938], [0.797, 1.412, 8.722]], "Ti": [[8.215, 6.979, 6.172], [4.027, 0.96, 10.016], [0.345, 0.301, 3.583], [0.082, 2.078, 1.201], [8.364, 8.529, 1.583], [5.088, 4.185, 9.766], [0.612, 8.592, 6.445], [0.205, 7.565, 3.512], [7.366, 0.894, 10.347], [2.672, 5.829, 6.872]]}}, "run_times": ["melt and quench on the learned potential PET-MAD-S 1.6 (with VASP's single points, to correct its pressure), 6 runs (97 to 102 atoms): 2,627 to 8,475 s each on 4 vCPUs (AMD EPYC, Intel Xeon).", "r²SCAN+rVV10 relaxation in VASP, 6 runs (97 to 102 atoms): 273 to 610 s each on 16 vCPUs (AMD EPYC, Intel Xeon).", "r²SCAN response to a field in VASP, 4 runs (100 to 102 atoms): 796 to 1,456 s each on 16 vCPUs (AMD EPYC, Intel Xeon).", "r²SCAN+rVV10 force constants in VASP, 4 runs (100 to 102 atoms): 425 to 799 s each on 16 vCPUs (AMD EPYC, Intel Xeon).", "r²SCAN+rVV10 elastic constants in VASP, 6 runs (97 to 102 atoms): 762 to 1,099 s each on 16 vCPUs (AMD EPYC, Intel Xeon).", "HSE06 levels in VASP, 4 runs (100 to 102 atoms): 114 to 202 s each on 16 vCPUs (AMD EPYC, Intel Xeon).", "r²SCAN optical spectrum in VASP, 4 runs (100 to 102 atoms): 466 to 557 s each on 16 vCPUs (AMD EPYC, Intel Xeon)."]}